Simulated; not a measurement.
{"formula": "MgIn4SnS8", "space_group": "R3m", "property": "plasma frequency and Fermi velocity", "method": {"name": "r²SCAN", "program": "The DFT code and BoltzTraP2 26.3.1", "known_error": "In our tests on 28 metals, its plasma frequencies missed the measured ones by 13% in the median and were mostly too high, most of all in the magnets Fe and FeSn, at 1.7 and 2.6 times the measured."}, "notes": ["BoltzTraP2 interpolated the bands from 85 irreducible k-points. The sums over the Fermi surface are at 300 K, without spin–orbit coupling. The plasma frequency is Drude's, unscreened. All electrons are taken to have one mean free path λ, which isn't calculated. Correlations that make electrons heavier are left out."], "structure": {"cell": {"a": 7.795, "c": 18.938}, "sites": [["Mg", "3a", 0, 0, 0], ["In", "3a", 0, 0, 0.2395], ["In", "9b", 0.1702, 0.8298, 0.4535], ["Sn", "3a", 0, 0, 0.6249], ["S", "3a", 0, 0, 0.3769], ["S", "3a", 0, 0, 0.8658], ["S", "9b", 0.1626, 0.8374, 0.7131], ["S", "9b", 0.1742, 0.8258, 0.1968]], "relaxed_in": "r²SCAN", "starting_structure": "a calculated one from the Alexandria database"}, "values": {"plasma_frequency_eV": 1.53, "rms_fermi_velocity_1e5_m_per_s": 2.96, "resistivity_times_mean_free_path_1e-16_ohm_m2": 85.2, "lowest_plasma_frequency_eV": 1.45, "highest_plasma_frequency_eV": 1.67, "resistivity_times_mean_free_path_along_best_axis_1e-16_ohm_m2": 74.0, "resistivity_times_mean_free_path_along_worst_axis_1e-16_ohm_m2": 92.2}, "ground_state": {"method": "r²SCAN", "program": "dft", "energy_above_hull_meV_per_atom": 74, "magnetic_order": "none"}, "notes_on_the_results": {"notes": ["The plasma frequency is 1.45 eV in the ab plane and 1.67 along c, with a root mean square of 1.53. On their own k-mesh, these sums have 0.24 states per eV and atom at the Fermi level.", "The resistivity times λ is 92.2 × 10⁻¹⁶ Ω m² in the ab plane and 74.0 along c, with a harmonic mean of 85.2.", "The remaining notes are on the crystal's structure and ground state.", "The ground state's Fermi level lies about 1.6 eV above a gap of about 0.4 eV, with 2 electrons between them for every 14 atoms."]}, "run_times": {"this_property": ["r²SCAN single point with band energies, 3 runs (14 atoms, 5×5×5 k-mesh): from 9 s (bands at 32 k-points) to 33 s (bands at 320 k-points) on 16 vCPUs (AMD EPYC), summing to 56 s.", "BoltzTraP2, band interpolation and Boltzmann transport, 2 runs (14 atoms, 4 bands): 2 s (32 irreducible k-points) and 3 s (85 irreducible k-points) on 4 vCPUs (AMD EPYC).", "Together these used 15 vCPU-minutes."]}}